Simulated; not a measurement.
{"material": "Pm-3m TaIr₃(100) on I4/mmm Gd₂BiO₂(001)", "family": "joints between two conductors", "design": {"substrate": "Gd2BiO2", "film": "TaIr3", "fit": 1}, "method": "One abrupt interface between two stoichiometric slabs in vacuum, at 0 K, with the film strained to the substrate. Indices are on the axes of each space group's standard setting. Each crystal was relaxed beforehand in r²SCAN+rVV10 in VASP. The learned potential PET-MAD ranked its faces and endings, and with D3 chose the arrangement, and but for magnetic metals and some other magnets set the film's thinning and inner displacements and each slab's far face, which DFT holds as they are. r²SCAN+rVV10 in our DFT code (PAW, 480 eV, dipole correction) relaxed up to 6 Å on each side of the interface, and the same atoms of each slab alone, for up to three pairs of endings. The values are those of the pair with the highest work of separation less the cost of its two cuts, which is the potential's less what the bare slabs gain in DFT.", "check_against_measurements": {"summary": "The works were compared with published values for 30 pairs. The 6 pairs of solid elements, whose values rest on estimated surface energies, were 0.27 J/m² off (root mean square), but the 24 of a metal on a carbide, nitride or boride, mostly measured as liquid drops and then raised by 28% (the median by which the solid metals' calculated surface energies exceed their liquids' measured surface tensions), were 1.3 J/m² too high on average, and their differences hardly beat predicting none (1.15 against 1.26 J/m²). The work functions of 41 faces, nearly all of elements, were 0.31 eV off, and 0.11 eV too low on average. Works between other compounds, and the distance, are unchecked. About a fifth of the library was added after this comparison: most of its magnets, ordered alloys and semimetals, every crystal of over 24 atoms, and those with Pr, Nd or a noble gas.", "properties": {"work of separation": {"bar": "missed, with an error in a change of 1.18 J/m², against a bar of 0.45 and 1.44 for predicting no change", "least_change_taken_as_resolved": "1.45 J/m²"}, "contact potential": {"bar": "missed, with an error in a change of 0.41 eV, against a bar of 0.30 and 0.82 for predicting no change", "least_change_taken_as_resolved": "0.45 eV"}}}, "known_limit": "Where our DFT code holds a lanthanide's 4f shell in the core, it uses pslibrary's PAW files with an added f projector. That projector was set by agreement with VASP, so a repeat in VASP isn't wholly independent.", "warnings": ["The 4f electrons of Gd are held in the core, as for a trivalent atom, by pslibrary's PAW files with an added f projector that was set by agreement with VASP.", "Nothing tests how far the two crystals would react in time, or whether this interface could be grown. Other faces, endings or oxygen contents can give very different values."], "substrate": {"formula": "Gd2BiO2", "space_group": "I4/mmm", "lattice_lengths_A": [3.882, 3.882, 13.511], "face": "(001)", "cells_in_the_ending": 1, "outer_planes_before_relaxing": "Bi, Gd at 2.3 Å", "on_the_relaxed_bare_face": "each element's outermost atom lies at a depth of 0.0 Å for Bi, 2.5 Å for Gd and 3.7 Å for O", "bare_work_function_eV": 5.33}, "film": {"formula": "TaIr3", "space_group": "Pm-3m", "lattice_lengths_A": [3.886, 3.886, 3.886], "face": "(100)", "cells_in_the_ending": 1, "outer_planes_before_relaxing": "Ir₂, TaIr at 1.9 Å", "on_the_relaxed_bare_face": "each element's outermost atom lies at a depth of 0.0 Å for Ir and 1.8 Å for Ta", "note": "The lattice lengths are the unstrained crystal's, and the bare levels the strained film's.", "bare_work_function_eV": 5.03}, "fit": "1 cell of TaIr₃(100) on 1 of Gd₂BiO₂(001), with [001] along [010], in 15.1 Å² and 22 atoms; the film is strained by −0.1% and −0.1% in the plane and +0.2% along its normal", "values": {"work_of_separation_J_per_m2": 4.1, "shortest_distance_across_A": 2.76, "contact_potential_eV": -0.29}, "standard_errors": {"work_of_separation_J_per_m2": 0.14, "contact_potential_eV": 0.67, "shortest_distance_across_A": 0.17}, "definitions": {"work_of_separation_J_per_m2": "The energy to part the interface into two relaxed slabs, with the film still strained.", "shortest_distance_across_A": "The shortest distance between an atom of the substrate and one of the film.", "contact_potential_eV": "The film's work function less the substrate's, on the bare faces that join.", "standard_errors": "Rough allowances for tied endings, a field in a slab, charge in r²SCAN's bands or a semimetal's gap on the k-mesh. They aren't statistical, and leave out the method's own error."}, "search": ["the learned potential PET-MAD, with D3's dispersion, relaxed 32 placings of 4 pairs of endings, and has a work of separation of 3.71 J/m² for this one", "Gd₂BiO₂ ends, before relaxing and in one cell of its face, in Bi, Gd at 2.3 Å", "TaIr₃ ends, before relaxing and in one cell of its face, in Ir₂, TaIr at 1.9 Å", "the potential has no spin, and was given Y in place of Gd"], "other_endings": ["in the same DFT with Gd₂BiO₂ ending in Gd, O₂ at 1.1 Å, Gd at 2.3 Å, which ranks 0.29 J/m² behind: contact potential +1.04 eV and work of separation 3.82 J/m², with a bare work function of 3.99 eV for Gd₂BiO₂ and Ir–Gd nearest across (its joined cell's furthest atom, of Ir, moved 0.12 Å)", "in the same DFT with TaIr₃ ending in TaIr, Ir₂ at 1.9 Å, which ranks 0.44 J/m² behind: contact potential −0.22 eV and work of separation 3.62 J/m², with a bare work function of 5.11 eV for TaIr₃ and Ir–Bi nearest across (its joined cell's furthest atom, of Bi, moved 0.36 Å)", "another pair of endings ties with the first, in this ranking or in the potential's alone, so its values could have come first"], "bonding": "shortest distance across 2.76 Å (Ir–Bi, the film's atom first); contacts within 1.17 times their covalent radii and 0.7 Å of both atoms' shortest: Ir–Bi 26.5 per nm² at 2.76 Å", "structure": {"cell_A": [[3.882, 0.0, 0.0], [0.0, 3.882, 0.0], [0.0, 0.0, 35.84]], "symbols": "Gd O O Gd Bi Gd O O Gd Bi Ta Ir Ir Ir Ta Ir Ir Ir Ta Ir Ir Ir", "substrate_atoms": 10, "positions_from_the_learned_potential_A": [[1.94, 1.94, 6.83], [1.94, 0.0, 7.78], [3.88, 1.94, 7.78], [3.88, 0.0, 9.0], [1.94, 1.94, 11.05], [3.88, 0.01, 13.17], [3.88, 1.95, 14.3], [1.94, 0.01, 14.3], [1.94, 1.95, 15.36], [0.0, 0.0, 17.44], [1.95, 1.94, 29.01], [0.01, 3.88, 29.01], [0.0, 1.94, 27.13], [1.95, 3.88, 27.13], [1.94, 1.94, 25.12], [0.0, 0.0, 25.17], [0.0, 1.94, 23.24], [1.95, 0.0, 23.23], [1.94, 1.94, 21.22], [0.0, 0.0, 21.27], [0.01, 1.94, 19.38], [1.95, 0.0, 19.38]], "relaxed_positions_A": [[1.94, 1.94, 6.83], [1.94, 0.0, 7.78], [3.88, 1.94, 7.78], [3.88, 0.0, 9.0], [1.94, 1.94, 11.05], [3.88, 0.0, 13.11], [3.88, 1.94, 14.3], [1.94, 0.0, 14.3], [1.94, 1.94, 15.37], [0.0, 0.0, 17.5], [1.95, 1.94, 29.07], [0.01, 3.88, 29.08], [0.0, 1.94, 27.19], [1.95, 3.88, 27.19], [1.94, 1.94, 25.18], [0.0, 0.0, 25.23], [0.0, 1.94, 23.3], [1.94, 0.0, 23.3], [1.94, 1.94, 21.24], [0.0, 0.0, 21.35], [0.0, 1.94, 19.46], [1.94, 0.0, 19.46]], "largest_force_eV_per_A": 0.019}, "run_times": ["structure search with the learned potential PET-MAD and D3 (22 atoms): 68 s on 16 vCPUs (AMD EPYC).", "r²SCAN+rVV10 relaxation of a slab in our DFT code, 5 runs (10 to 22 atoms): 45 to 219 s each on 16 vCPUs (AMD EPYC, Intel Xeon).", "r²SCAN+rVV10 single point of a slab in our DFT code, 5 runs (10 to 22 atoms): 26 to 181 s each on 16 vCPUs (AMD EPYC, Intel Xeon).", "r²SCAN+rVV10 relaxation of a slab in our DFT code, 2 runs (12 atoms): 32 s each on 16 vCPUs (Intel Xeon).", "r²SCAN+rVV10 single point of a slab in our DFT code, 2 runs (12 atoms): 9 s each on 16 vCPUs (AMD EPYC)."]}